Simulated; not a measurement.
{"formula": "Rh3PdSi2", "space_group": "Pmc2_1", "property": "Bader charges", "method": {"name": "r²SCAN, with Bader's analysis of the density", "program": "our DFT code", "known_error": "In our tests on over 100 crystals, our DFT code's and VASP's mean charges of an element differed by 0.01 e in the median, and by about 0.3 e at most, in perchlorates, where our DFT code's match a calculation with all the electrons."}, "notes": ["Sites are numbered by element in the order of the structure's list, and are given only where an element's atoms differ by 0.05 e or more.", "A Bader charge is not an oxidation state: in a salt it's usually smaller, and in an alloy it also counts how the atoms share the space.", "Our own script averages the atoms' charges, and gives any maximum of the density on a bond between two like atoms of a non-metal or metalloid to those atoms.", "Electrons between the atoms, as in an electride, count as an atom's unless the density has a maximum there."], "values": {"mean_charges_e": {"Rh": -0.61, "Pd": -0.23, "Si": 1.03}, "charges_of_unlike_sites_e": {"Rh1": -0.3, "Rh2": -0.7, "Rh3": -0.84}, "mean_basin_volumes_Å3": {"Rh": 15.6, "Pd": 15.2, "Si": 9.4}}, "structure": {"cell": {"a": 3.891, "b": 7.192, "c": 5.785}, "sites": [["Rh", "2a", 0, 0.0682, 0], ["Rh", "2a", 0, 0.3215, 0.3766], ["Rh", "2b", 0.5, 0.1841, 0.6804], ["Pd", "2b", 0.5, 0.4276, 0.0612], ["Si", "2a", 0, 0.3584, 0.7856], ["Si", "2b", 0.5, 0.1301, 0.2781]], "relaxed_in": "r²SCAN", "starting_structure": "a calculated one from the Alexandria database"}, "ground_state": {"method": "r²SCAN", "program": "our DFT code", "energy_above_hull_meV_per_atom": 10, "magnetic_order": "none"}, "run_times": {"this_property": ["Our DFT code, r²SCAN single point with Bader charges (12 atoms, 540 k-points): 89 s on 4 vCPUs (AMD EPYC)."]}}